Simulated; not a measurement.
{"title": "the first reaction of H• near the Ge–Ge back bond of (*Ge)(*Si)GeH₂, on Si₀.₅Ge₀.₅(100)-(2×1), with one H on each dimer atom (after 1 H₂), at site 5", "sort": "an etchant's first reaction at a bond", "process": "chemical etching, by neutral molecules or atoms in a vacuum, with no ions, light or solvent", "equation": "the surface + H(g) → H (on its neighbour Ge46), with the surface's Ge38–Ge46 parted", "notation": "A star marks an atom that is bound to the rest of the solid, a dot a dangling bond, and (g) one molecule or atom in the gas.", "surface": "Si₀.₅Ge₀.₅(100)-(2×1), with one H on each dimer atom. The surface had already been through (*Ge)(*Si)(*SiH)GeH + H₂(g) → (*Ge)(*Si)GeH₂ + *SiH₂. Each earlier step gave the lowest such product that a search found, whatever its barrier.", "molecules": ["H, hydrogen atom"], "method": {"slab": "The slab was cut from the bulk crystal, with 7 atomic layers and an H-capped back. The lowest 2 layers and their H are held. For this record DFT relaxed all but the 32 held atoms of the slab's 82 (Ge₂₈Si₂₈H₂₆), in a periodic cell of 11.07 by 11.07 Å at 90° (1.22 nm²) that is 25 Å high. The cell's sides and the held atoms' places were set beforehand, with our DFT code, another plane-wave PAW code.", "dft": "Plane-wave PAW DFT in VASP 6.6.1, with a cutoff of 500 eV, a 2×2 mesh of k-points shifted from Γ by 0.5 and 0.5 of a step, Gaussian smearing of 0.01 eV and a dipole correction. Each gas is one molecule in a box, at the same cutoff. The PAW datasets are VASP's Ge_GW, Ge_d, H_GW and Si, whose projectors are applied in real space on slabs. Of an element's two, the one with the d shell as valence is for its atoms in the bonds that the search named, those that leave, those bound to N, O or F before the step, and a gas's. Structures were converged on r²SCAN+rVV10's own forces, to 0.03 eV/Å unless a doubt says otherwise, by our optimiser, in which a learned potential only chooses the next point. Each energy is then a single point from a fresh start, with its total moment held at a whole number. Where a closed shell on a slab had orbitals that polarise easily, or a narrow gap, a start with opposed moments was tried too, and a triplet if that won, if the gap was narrow or, in r²SCAN+rVV10, if one atom had filled and empty levels close together. A molecule with a small gap was tried at other total moments. Other methods began from r²SCAN+rVV10's moments, and on a slab kept an open shell's total. The lowest state is given, and that search can miss a lower one. The values in HSE06-D3(BJ), rev-vdW-DF2 and RPBE are such single points on r²SCAN+rVV10's structures, and not those methods' own minima or saddles. RPBE has no dispersion term, so can put a state that dispersion binds, as it does a large adsorbed molecule, far too high. Short launches in RPBE start each run, seed its spins, and print the charges of r²SCAN+rVV10's orbitals, which they then hold still. Their energies and forces, of which VASP can warn, aren't used. HSE06's exact exchange is on VASP's coarser grid (PRECFOCK = Fast), which by an estimate puts about 1% of such cases off by 0.02 to 0.05 eV, or over 10% of a small value.", "search": "Paths were searched with the potential PET-MAD (PET-MAD-S 1.6, learned from r²SCAN without spin), with D3(BJ) added. From 2 choices of reacting atoms it relaxed 80 poses with the bonds half made, tried to climb from 4 of them to saddles, and drove the bonds from 10 other starts, and found 5 paths, repeats included. The choices were of these sorts: at the reacting atom; at its neighbour. One of the lowest paths was then tried in DFT. A lower path, or another reaction altogether, may exist. Any barrier between the gas and the path's start wasn't searched for in DFT. Beside those counts, a second search from 23 new starts, with another learned potential, offered DFT no further path. Paths that begin after some other reaction were refused.", "clusters": "A value “on a cluster” is the slab's in HSE06-D3(BJ), plus the named method's less HSE06-D3(BJ)'s on H19Ge6Si3, which is cut from each structure around the reacting atoms, with H on its 14 cut bonds. A gas is its own cluster. Those runs are PySCF's, all-electron and scalar-relativistic (X2C), with density fitting and no counterpoise correction. The functionals are in x2c-TZVPPall with added diffuse functions, and the VV10 and rVV10 terms are evaluated on densities that were converged without them. Whatever the cluster leaves out, such as most of a molecule's binding by dispersion, stays the hybrid's. As a test of the cut, the change from r²SCAN+rVV10 to HSE06-D3(BJ) in the reaction energy differs by 0.00 eV between cluster and slab, or 0% of that value. In six steps of deposition, ωB97M-V's values on a cluster lay a mean 0.07 eV (6%) from its values on the whole slab in our DFT code, mostly binding more, and 0.19 eV (25%) for one adsorption.", "zero_point_terms": "They are harmonic, from the vibrations of 9 atoms at and around the reacting bonds, with all the others held. DFT's are from central differences of 0.03 Å, which soften the turning of an X–H, so that a free H₂'s or HF's reads up to about 200i cm⁻¹. "}, "known_errors": ["For five abstractions of H from silanes and germane by H or Br atoms in the gas, whose measured activation energies are 0.03 to 0.22 eV, r²SCAN+rVV10 and HSE06-D3(BJ) gave no barrier, and CCSD(T) on r²SCAN+rVV10's paths was 67% too low, so all missed our mark. The highest step of one atom's removal didn't predict the measured activation energies of eight whole etches of Si and SiO₂, and missed our mark. Three of those, all by halogens or their atoms, had a stage for which no path to a stable product was found, and the other five were off by 0.8 eV on average (about 80%). These checks, and any counts of repeated searches, are from calculations in our DFT code, another code. The quickest 26 of 28 steps that were searched afresh in both codes had the same sort of outcome, though in one a search found only a part of the path. Their r²SCAN+rVV10 barriers and other energies differed by a mean 0.018 eV (under 2%), and by at most 0.05 eV but for two reaction energies (0.13 and 0.28 eV), whose searches probably found different products. The other 2 weren't compared.", "In a random 44 steps with a whole barrier, a harder search from another seed moved that by a mean 0.04 eV (3%), and lowered no highest saddle by over 0.05 eV, but in two it found only a barrier 0.3 or 0.5 eV (5 or 48%) higher. Of eight with a partial or stray path, it lowered one by 1.05 eV (75% of those barriers' mean). Of 11 with no barrier, it gave a saddle in one. ", "Energies are electronic ones, extrapolated to no smearing, with no zero-point, thermal or entropy terms and no spin–orbit coupling. They hold for this slab and coverage, and the slab's size wasn't varied for this case.", "A surface that earlier steps prepared may not be in its lowest form. ", "Only this bond was searched, so the etchant may react more easily at another. "], "doubts": ["Semilocal DFT spreads an unpaired electron too widely, which usually lowers a radical's barriers, and can remove them.", "The alloy is one random arrangement, with each layer half Ge and every dimer Si–Ge, whereas Ge gathers at a real face.", "Some of these results are doubtful; see the notes after them."], "reacting_bonds": {"mechanism_searched": "A search for the cleavage of just this bond found no path from the whole etchant and surface. So this one asked only for the radical's binding to either of its atoms, and the equation tells what followed. A further try then did find a path for that cleavage, which has a record of its own.", "how_the_search_began": "at its neighbour", "bonds_to_form": ["Ge46–H83"]}, "outcome": "No barrier was found along this path. DFT followed it downhill to the reacted state. It starts 0.10 eV below the reactants apart, with the gas's nearest atom 2.4 Å from one of the surface's.", "values": [{"quantity": "barrier from the path's start to its end", "definition": "No saddle was found, in r²SCAN+rVV10. The other methods didn't test that.", "eV": {"r²SCAN+rVV10": 0.0}}, {"quantity": "reaction energy", "definition": "The energy of the path's end less that of the reactants apart. It's negative where the step releases energy. The product is the minimum in which this path ends, and may not be the lowest.", "eV": {"r²SCAN+rVV10": -0.86, "HSE06-D3(BJ)": -0.77, "rev-vdW-DF2": -1.02, "RPBE": -0.81, "ωB97M-V on a cluster": -0.86}, "agreement": "The slab's 3 methods with dispersion agree on the sign, and span 0.25 eV, or 29% of r²SCAN+rVV10's value. RPBE, without dispersion, has the same sign as r²SCAN+rVV10.", "zero_point_term_to_add_eV": {"r²SCAN+rVV10": 0.18}}], "states": {"about": "All of these are r²SCAN+rVV10's, unless a key names another method. An atom's number is its place in the cell, and a bonded neighbour is any atom within about 1.3 times the sum of the covalent radii, which at a saddle can be a mere contact. Energies count from the surface before the step, with any arriving gas far away. Stiff vibrations are the harmonic ones above 1300 cm⁻¹, of the atoms around the reacting bonds alone. An atom's moment is that within its Voronoi cell. A slab's gap and edges are those of the whole thin slab at its k-points, surface states and underside included, so they aren't the material's own. Those points omit Γ, so they can overstate even the slab's gap, and serve only to compare states. The dipole is the whole cell's, and is positive where its positive end is on top. Bader's charges are left out where their basins were doubtful, and on a slab with covalent bonds between like atoms, where their signs can mislead. Hirshfeld's are on another scale, and are usually several times smaller. ", "in_order": [{"state": "the surface before the step", "is": "a minimum", "stiff_vibrations_per_cm": [2063, 2107, 2160], "bonded_neighbours_Å": {"Ge46": "Si53 2.39, Ge54 2.43, Ge38 2.44, Ge33 2.45"}, "hirshfeld_charges_e": {"Ge46": -0.01}, "gap_eV": {"r²SCAN+rVV10": 1.76, "HSE06-D3(BJ)": 2.15}, "band_edges_from_the_vacuum_eV": {"r²SCAN+rVV10": {"highest_filled": -5.07, "lowest_empty": -3.31}, "HSE06-D3(BJ)": {"highest_filled": -5.27, "lowest_empty": -3.12}}, "dipole_e_Å": 0.01}, {"state": "the arriving gas", "is": "an atom of H", "bonded_neighbours_Å": {"H83": "none"}, "hirshfeld_charges_e": {"H83": 0.0}, "moments_muB": {"molecule": 1.0, "H83": 1.0}}, {"state": "the path's start", "is": "no minimum, but the point from which DFT's free relaxation began, as the potential's search placed it", "energy_eV": -0.1, "lengths_Å": {"Ge46–H83": 3.63}}, {"state": "the path's end", "is": "a minimum", "energy_eV": -0.86, "lengths_Å": {"Ge46–H83": 1.57}, "stiff_vibrations_per_cm": [1925, 2059, 2103, 2143], "bonded_neighbours_Å": {"Ge46": "H83 1.57, Si53 2.40, Ge54 2.44, Ge33 2.47", "H83": "Ge46 1.57"}, "hirshfeld_charges_e": {"Ge46": 0.04, "H83": -0.07}, "moments_muB": {"cell": 1.0, "Ge38": 0.51}, "gap_eV": {"r²SCAN+rVV10": 0.65, "HSE06-D3(BJ)": 0.97}, "dipole_e_Å": -0.05, "other_bonds_since_the_reactants": "Ge38–Ge46 parted"}]}, "structures": {"about": "Positions in Å of the reacting groups and the atoms that hold them, with the vacuum along +z. The minima and saddles are r²SCAN+rVV10's. The slab is periodic in its plane, so two bonded atoms may be printed a cell apart.", "the path's start": "Ge33 2.71 5.46 12.60; Ge38 0.03 8.37 12.45; Ge46 1.31 6.94 13.96; Si53 -0.55 6.05 15.16; Ge54 2.91 8.23 15.26; H83 2.09 5.70 17.28", "the path's end": "Ge33 2.72 5.47 12.62; Ge38 0.02 8.34 12.43; Ge46 1.68 6.41 14.65; Si53 -0.62 6.07 15.22; Ge54 3.05 8.29 15.42; H83 2.23 5.32 15.64"}, "notes_on_the_results": {"doubts": ["By the path's end, Ge38–Ge46 parted too. The search didn't ask for that, and the energies include it."]}, "run_times": ["search for the lowest product with the learned potential PET-MAD and D3(BJ), 2 runs (82 to 83 atoms): 235 to 311 s each on 16 vCPUs (AMD EPYC).", "relaxations with the learned potential PET-MAD and D3(BJ) (82 atoms): 143 s on 8 vCPUs (AMD EPYC).", "search for the step's paths with the learned potential PET-MAD and D3(BJ), 2 runs (83 atoms): 365 to 2,025 s each on 16 vCPUs (AMD EPYC, Intel Xeon).", "starts for a second search with the learned potential PET-MAD and D3(BJ), 2 runs (83 atoms): 141 to 177 s each on 8 vCPUs (AMD EPYC).", "searches for saddles and their ends with a learned potential, and not DFT, 2 runs (83 atoms): 26 to 126 s each on one shared H100.", "single points of a molecule or a capped cluster in HSE06-D3(BJ), ωB97M-V, r²SCAN+rVV10, in a triple-zeta basis, in PySCF, 2 runs (27 to 28 atoms): 320 to 863 s each on 16 vCPUs (AMD EPYC, Intel Xeon).", "single points of a molecule or a capped cluster in HSE06-D3(BJ), ωB97M-V, r²SCAN+rVV10, in a triple-zeta basis, in PySCF, 3 runs (1 to 21 atoms): 7 to 628 s each on 8 vCPUs (AMD EPYC, Intel Xeon).", "search for open lines to the bond with the learned potential PET-MAD and D3(BJ) (83 atoms): 590 s on 16 vCPUs (AMD EPYC).", "first guesses at the step's saddles with the learned potential PET-MAD and D3(BJ) (83 atoms): 164 s on 16 vCPUs (AMD EPYC).", "relaxations with a learned potential, and not DFT (83 atoms): 14 s on one shared H100.", "checks of the proposed structures with the learned potential PET-MAD and D3(BJ) (83 atoms): 17 s on 8 vCPUs (Intel Xeon).", "search for an intact product with the learned potential PET-MAD and D3(BJ) (83 atoms): 252 s on 16 vCPUs (Intel Xeon).", "CCSD(T) of a molecule or a capped cluster in a triple-zeta basis, with MP2 in a quadruple-zeta one, in PySCF (20 atoms): 1,679 s on 16 vCPUs (AMD EPYC).", "CCSD(T) of a molecule or a capped cluster in a triple-zeta basis, with MP2 in a quadruple-zeta one, in PySCF (1 atoms): 4 s on 8 vCPUs (AMD EPYC).", "CCSD(T) of a molecule or a capped cluster in a triple-zeta basis, with MP2 in a quadruple-zeta one, in PySCF, in which at least one calculation stopped for want of memory (21 atoms): 225 s on 32 vCPUs (AMD EPYC).", "CCSD(T) of a molecule or a capped cluster in a triple-zeta basis, with MP2 in a quadruple-zeta one, in PySCF (21 atoms): 3,756 s on 60 vCPUs (Intel Xeon)."]}